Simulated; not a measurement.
{"formula": "Sr2Au4Ga3Sb", "space_group": "P-4m2", "property": "Mössbauer parameters", "of": {"nucleus": "197Au"}, "method": {"name": "r²SCAN", "program": "dft", "known_error": "Those of linear gold(I) were 11 to 38% too small, and those of square-planar gold(III) up to 1.9 mm/s off, most of all where the measured one is near zero."}, "notes": ["Spin–orbit coupling is left out, which can move the gradients at and beside Au and Sb. In our tests it moved some heavy elements' by next to nothing, and Bi's in Bi₂Se₃ by over half.", "Where the asymmetry is near 1, the signs and Vzz's axis say little.", "The line was fitted to shifts from −1.47 to +2.45 mm/s, so one outside that range may be further off."], "caution": "Some of these results are doubtful; see the notes after them.", "structure": {"cell": {"a": 4.578, "c": 10.741}, "sites": [["Sr", "2g", 0, 0.5, 0.2418], ["Au", "1a", 0, 0, 0], ["Au", "1b", 0.5, 0.5, 0], ["Au", "2g", 0, 0.5, 0.6478], ["Ga", "1c", 0.5, 0.5, 0.5], ["Ga", "2g", 0, 0.5, 0.8833], ["Sb", "1d", 0, 0, 0.5]], "relaxed_in": "r²SCAN", "starting_structure": "a calculated one from the Alexandria database"}, "values": {"sites": {"Au1": {"isomer_shift_mm_per_s": null, "quadrupole_splitting_mm_per_s": 0.98, "Vzz_1e21_V_per_m2": 9.23, "asymmetry": 0, "Vzz_axis": "along c"}, "Au2": {"isomer_shift_mm_per_s": null, "quadrupole_splitting_mm_per_s": 1.12, "Vzz_1e21_V_per_m2": 10.6, "asymmetry": 0, "Vzz_axis": "along c"}, "Au3": {"isomer_shift_mm_per_s": null, "quadrupole_splitting_mm_per_s": 0.95, "Vzz_1e21_V_per_m2": 7.91, "asymmetry": 0.92, "Vzz_axis": "at right angles to c"}}}, "ground_state": {"method": "r²SCAN", "program": "dft", "energy_above_hull_meV_per_atom": 63, "magnetic_order": "none"}, "notes_on_the_results": {"notes": ["The parameters are for atoms at rest. Velocities are for the γ ray of 77.3 keV. The splitting has the sign of eQVzz, for the ground level's tabulated quadrupole moment Q of +547 mb (Stone, IAEA, INDC(NDS)-0833, 2021). A site's number counts its element's sites in the structure's order.", "At Au1 the isomer shift comes out as +3.86 mm/s.", "At Au2 the isomer shift comes out as +3.85 mm/s.", "At Au2, a coarser mesh of k-points changes the quadrupole splitting by 0.06 mm/s.", "At Au3 the isomer shift comes out as +3.66 mm/s.", "By Löwdin's projections in the DFT code, Au1's d orbitals hold 9.61 electrons, and dxy + dx²−y² − (dxz + dyz)/2 − dz² is −0.01, with z along the axis of Vzz; Au2's d orbitals hold 9.61 electrons, and dxy + dx²−y² − (dxz + dyz)/2 − dz² is −0.01, with z along the axis of Vzz; Au3's d orbitals hold 9.61 electrons, and dxy + dx²−y² − (dxz + dyz)/2 − dz² is 0.00, with z along the axis of Vzz. These counts move charge from anions to cations, so they compare only between sites with like neighbours, and to about 0.03 electron. A positive imbalance makes Vzz more positive, but uneven p orbitals, which aren't counted, often outweigh it.", "The isomer shift is against a source in Pt, from the density at the nucleus by a straight line that is fitted to the measured shifts of 12 sites. It misses those by nearly a fifth of their range, so the shift isn't given as a value."]}, "run_times": {"this_property": ["r²SCAN single point with electric field gradients (10 atoms, 1,690 k-points): 72 s on 4 vCPUs (Intel Xeon).", "r²SCAN single point with electric field gradients on a coarser k-mesh as a check (10 atoms, 784 k-points): 54 s on 4 vCPUs (Intel Xeon).", "r²SCAN single point (10 atoms, 384 k-points): 84 s on 4 vCPUs (Intel Xeon).", "Together these used 14 vCPU-minutes."]}}